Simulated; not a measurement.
{"formula": "Sr2Ni2In", "space_group": "Immm", "property": "magnetic ground state among collinear orders", "method": {"name": "r²SCAN", "program": "dft", "known_error": "On metals of V to Ni other than oxides and halides in our tests, it told rightly whether a magnet has a net moment or is an antiferromagnet in 82 of 96, made strong magnets' net moments 14% too large on average, and gave moments to 13 of 22 that have no magnetic order. Its competing phases and elements may have used any of our builds. Put on one zero, their energies agreed within 0.13 meV per atom in nine of ten, but about one magnetic run in fifty ended in another state."}, "notes": ["The moments are spins alone, and a site's is that within a sphere whose radius is about 0.4 of its atom's shortest bond."], "caution": "Some of these results are doubtful; see the notes after them.", "structure": {"cell": {"a": 4.287, "b": 5.713, "c": 9.687}, "sites": [["Sr", "4i", 0, 0, 0.3017], ["Ni", "4g", 0, 0.288, 0], ["In", "2b", 0, 0.5, 0.5]], "relaxed_in": "r²SCAN", "starting_structure": "a calculated one from the Alexandria database"}, "values": {"magnetic_order": "ferromagnetic", "kind_of_order_is_decided_in_this_method": false, "net_moment_μB_per_formula_unit": 0.16, "magnetisation_T": 0.016, "site_moments_μB": {"Ni": 0.07}, "spin_polarisation_at_fermi_level_percent": -6, "list_of_orders": [{"order": "parallel spins", "energy_meV_per_magnetic_atom": 0}, {"order": "no moments", "energy_meV_per_magnetic_atom": 0.3}]}, "ground_state": {"method": "r²SCAN", "program": "dft", "energy_above_hull_meV_per_atom": 114}, "notes_on_the_results": {"notes": ["By their coarse meshes of k-points, the list's energies can be several meV off.", "The polarisation is averaged over about 0.1 eV, and is negative since it favours the minority spin.", "Another structure of this formula, one built by analogy with a form of Sr₂Pd₂In, in space group C2/c, lies 21 meV per atom below the crystal.", "The magnetic order is undecided, since the lowest states are too close to rank with confidence. The values are for one of them. DFT often gives a metal weak moments that the real one lacks, so this one's may not be real.", "This is the lowest state found from seven collinear starts. The list's distances and energies, per Ni, are from rougher runs with fewer k-points, on the structure relaxed from parallel spins. With the two compared states relaxed and with the full k-points, the best other state lies 0.2 meV per Ni higher."]}}